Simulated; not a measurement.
{"formula": "MgNiGeO4", "space_group": "Imma", "property": "effective masses", "method": {"name": "r²SCAN+U without spin–orbit coupling or phonons, as the bare bands' conductivity masses, averaged over each edge's carriers at 300 K", "program": "The DFT code and BoltzTraP2 26.3.1", "known_error": "We have no test on magnets, whose masses depend strongly on the functional and the U."}, "notes": ["A carrier's mass is the harmonic mean over directions.", "The distance to the next band is the least at one k-point, among the states within 0.1 eV of the edge.", "The moments are held in their order, which a real crystal may have lost at 300 K. Another order, even of nearly the same energy, can halve or double a heavy mass.", "Values are capped at 50 mₑ. A heavier mass is only rough, and the interpolation's noise can make it far too light.", "These masses can depend strongly on the U, and with the same U two codes differed by a quarter in one of our tests. Real carriers in such a crystal may hop as small polarons, which are left out.", "The remaining notes are on the crystal's structure and ground state.", "In our tests on oxides of divalent Mn or Ni, the gap in r²SCAN with a U was mostly too narrow, by up to 1.8 eV.", "r²SCAN+U can choose the wrong magnetic order, or give one to a crystal that really has none."], "values": {"electron_mass_mₑ": 0.36, "electron_masses_by_direction_mₑ": {"along b": 0.33, "along c": 0.37, "along a": 0.39}, "electron_density_of_states_mass_mₑ": 0.36, "effective_density_of_conduction_states_at_300_K_per_cm3": 5.4e+18, "distance_to_the_next_conduction_band_of_its_spin_eV": 1.35, "hole_mass_mₑ": 2.6, "hole_masses_by_direction_mₑ": {"along a": 0.92, "along b": 21, "along c": "over 50"}, "hole_density_of_states_mass_mₑ": 6.5, "effective_density_of_valence_states_at_300_K_per_cm3": 4.2e+20, "distance_to_the_next_valence_band_of_its_spin_eV": 0.14}, "structure": {"cell": {"a": 5.875, "b": 5.848, "c": 8.395}, "sites": [["Mg", "4e", 0, 0.25, 0.6369], ["Ni", "4c", 0.25, 0.25, 0.25], ["Ge", "4a", 0, 0, 0], ["O", "8h", 0, 0.0118, 0.2198], ["O", "8i", 0.2218, 0.25, 0.0016]], "relaxed_in": "r²SCAN+U (U = 2.4 eV on Ni)", "starting_structure": "a guess, made by putting other elements into a known structure and scaling its cell"}, "ground_state": {"method": "r²SCAN+U", "program": "dft", "energy_above_hull_meV_per_atom": 43, "magnetic_order": "antiferromagnetic"}, "notes_on_the_results": {"notes": ["Holes: 0.92 mₑ along a, 21.4 along b and 550 along c, with a harmonic mean of 2.63. Their density-of-states mass, with all bands and valleys, is 6.53 mₑ. At the edge's own wavevector, the next band of its spin lies 0.20 eV lower. Among the states within 0.1 eV of the edge, that vertical distance falls to about 0.14 eV.", "The magnetic cell is twice as large as the crystal's primitive cell. That folds the bands, so the next band can be the same one, brought from another wavevector.", "The remaining notes are on the crystal's structure and ground state.", "The crystal lies 43 meV per atom above another structure of this formula, one from Alexandria in space group Imma too but with its atoms arranged differently."]}, "run_times": {"this_property": ["r²SCAN+U single point with band energies, 7 runs (28 atoms, 150 k-points, spin-polarised): from 18 s (bands at 1 k-point) to 82 s (bands at 246 k-points) on 16 vCPUs, summing to 6.0 min.", "BoltzTraP2, band interpolation and Boltzmann transport (28 atoms, 6 bands, 451 irreducible k-points): 15 s on 4 vCPUs (AMD EPYC).", "Together these used 97 vCPU-minutes."]}}